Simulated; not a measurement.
{"formula": "K2Mg2Be3F12", "space_group": "P2_13", "property": "orbital make-up of the electronic states", "method": {"name": "r²SCAN, with Löwdin's projections of the states", "program": "our DFT code", "known_error": "In our tests on 61 crystals, our DFT code and VASP agreed within 0.05 eV on a centre and 1 point on a share nine times in ten, but another choice of orbitals often changes a share by 10 to 60% of itself, and typically moves a centre by 0.1 eV, or by 0.3 for an early metal's d and 0.7 for a metal's p."}, "notes": ["Our DFT code projects the states on free atoms' orbitals, made orthogonal by Löwdin's method, and our own script averages over energy, so counts and shares are approximate.", "A shell's centre is the mean energy of the middle 80% of its filled states, over all its element's atoms, and its marks are the means around their 10% and 90% points. Its count includes its share of the bonds, so a formally empty shell has one too.", "What a shell has below the lowest energy that is counted, as in the 2s bands of N, O and F, is left out, so its count can be short.", "Energies are from the valence-band top, and states are counted down to −12 eV, or −17 for K 3p. A shell may have gaps between its marks, so its centre is a mean and needn't be a level. Weight in a distant band can pull a mark far out, and the centre too.", "The shares of the highest filled and the lowest empty state are means over any states that are degenerate with them. Those within 0.3 eV can differ, since a flatter band nearby can outweigh that state.", "The remaining notes are on the crystal's structure and ground state.", "The gap of a halide in r²SCAN is typically 25 to 35% too narrow, by our tests."], "caution": "Some of these results are doubtful; see the notes after them.", "structure": {"cell": {"a": 9.854}, "sites": [["K", "4a", 0.0646, 0.0646, 0.0646], ["K", "4a", 0.2965, 0.2965, 0.2965], ["Mg", "4a", 0.5845, 0.5845, 0.5845], ["Mg", "4a", 0.8523, 0.8523, 0.8523], ["Be", "12b", 0.0406, 0.7288, 0.1267], ["F", "12b", 0.0022, 0.5806, 0.1526], ["F", "12b", 0.0176, 0.809, 0.2595], ["F", "12b", 0.0215, 0.9463, 0.7985], ["F", "12b", 0.0766, 0.1886, 0.7397]], "relaxed_in": "r²SCAN", "starting_structure": "a measured one from the Crystallography Open Database"}, "values": {"filled_shells": {"K 3p": {"electrons_per_atom": 6.0, "centre_eV": -9.57, "lower_mark_eV": -9.7, "upper_mark_eV": -9.5}, "F 2p": {"electrons_per_atom": 5.7, "centre_eV": -1.48, "lower_mark_eV": -3.3, "upper_mark_eV": -0.3}}, "shares_within_0.3_eV_of_the_valence_band_top_percent": {"F 2p": 99, "the rest": 1}, "shares_within_0.3_eV_of_the_conduction_band_bottom_percent": {"F 2p": 1, "the rest": 99}, "shares_of_the_highest_filled_state_percent": {"F 2p": 100}, "shares_of_the_lowest_empty_state_percent": {"the rest": 100}}, "ground_state": {"method": "r²SCAN", "program": "our DFT code", "energy_above_hull_meV_per_atom": 1, "magnetic_order": "none"}, "notes_on_the_results": {"notes": ["The highest energy at which K 3p holds most of the states is −9.48 eV, and the next band begins 5.10 eV above that.", "The rest of the states lies in shells that aren't named, such as most elements' outer s, or in no orbital, as between the atoms. At the conduction-band bottom it is so large that the named shells are a poor description. Most metals' empty p shells aren't projected on, so their neighbours' counts and shares take in part of that weight."]}, "run_times": {"this_property": ["Our DFT code, r²SCAN single point with density of states (76 atoms, 3×3×3 k-mesh, 6×6×6 k-mesh for the density of states): 2.9 min on 16 vCPUs (AMD EPYC)."]}}